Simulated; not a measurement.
{"material": "amorphous HfO₂", "defect": "In in place of Hf", "method": "These results are calculated by density functional theory, in the hybrid HSE06 unless a key names another functional. The film is modelled by 6 periodic cells, with no surface, which were chosen from 12 for a low energy and a wide gap. First the learned potential PET-MAD-S 1.6 quenched them from the melt at about 70 K/ps, with springs to keep hot anions from pairing. r²SCAN then aged each by keeping whichever of over 100 local disturbances lowered it, and r²SCAN+rVV10 relaxed it to zero stress. Plain r²SCAN then relaxed its atoms once more. Each site is a random Hf atom of a cell. The film only relaxes about the defect, and isn't melted or annealed with it, so an impurity that was there during growth may be bonded otherwise. Our plane-wave PAW DFT code relaxed each charge at fixed volume and spin, first in r²SCAN (500 eV) from distorted starts and from the neighbouring charges' structures, and then in HSE06 (450 eV) from the best of those, at Γ. Spin–orbit coupling and zero-point motion are left out. Charged cells have Kumagai and Oba's correction, and vertical levels that of Gake et al., both in our own code, with the film's dielectric constants from perturbation theory in r²SCAN, at Γ in one to three of its cells.", "known_error": "In our tests, mostly on vacancies, H and main-group guests in oxides and nitrides, a site's thermodynamic level in HSE06 moved by 0.05 eV in VASP at the same structures (root mean square), by 0.2 in a cell four times as large, and by 0.2 with 60% more starts, which moved a mean of six sites by 0.1. Most hardly moved, and a few by 1 eV or more. Those starts moved HSE06's vertical levels by 0.4 eV, and formation energies in both HSE06 and r²SCAN by 0.2, apart from two sites in Si₃N₄. Where we compared them, HSE06's gaps of such cells lay from about 1.5 eV under measured ones (SiO₂ and AlN) to about 1 over (Nb₂O₅), so whether a level near an edge is in a real film's gap isn't settled.", "check_against_measurements": "In HSE06, eleven vertical levels in amorphous oxides were 0.9 eV from measured absorption, photoemission and detrapping energies (root mean square), which misses our bar of 0.6, though an absorption also has the attraction that these leave out. The error in a change was 1.2 eV, against 2.1 for predicting none. HSE06's thermodynamic levels in two silicate glasses failed against redox potentials in melts: under 80% of pairs were in order, and changes were worse than predicting none. A melt compensates each charge and these cells don't, and the errors follow the defect's charge, by about 1 eV for each unit.", "definitions": "A level is the Fermi level at which two relaxed charges are equal in energy, whatever barrier lies between them. A vertical level keeps the atoms of its first charge, and has no attraction between electron and hole. Each method's edges are its own highest filled and lowest empty levels of the same cell with nothing added. They can be tail states, and they and the film's own traps can lie on the miscoordinated atoms that a fast quench leaves. U is the level at which a charge gains an electron less that at which it loses one. It is given only at sites where every carrier is on or beside the defect, and the spin on the In changes in both steps with no bond between anions made or broken, so its mean needn't be the difference of the mean levels. A carrier counts as spread if under about half of it lies in a sphere of 15 atoms' volume. So small a cell can't hold a shallow, hydrogen-like state. A state with no unpaired electron is spin-restricted. Each method has its own state of each charge, which is the lowest that it found, except that one with a spread carrier has to be 0.7 eV lower to count, and one with a carrier trapped elsewhere 0.5 eV. Charges that weren't tried can be lower, as the film itself can trap further carriers. A bond is any contact within 0.45 Å of the covalent radii's sum that no third atom bridges at over 80°. Formation energies have the Fermi level at the method's own valence edge, and exchange atoms with tetragonal In and hcp Hf. They leave out what the glass itself gained, where undoing the defect shows a gain. If the In held all the change, its formal valence would be the charge plus 4. An atom's spin or share is that in its Voronoi cell.", "charges_tried": ["0", "−1", "−2", "−3"], "site": "5 of 6", "place_angstrom": [7.27, 9.58, 3.83], "bonds_of_the_Hf_that_was_there_in_r2scan": "O at 2.05, O at 2.06, O at 2.08, O at 2.09, O at 2.10, O at 2.12 Å", "the_host_cells_atoms_by_number_of_bonds_in_r2scan": {"Hf": {"5": 1, "6": 17, "7": 16, "8": 1, "9": 1}, "O": {"2": 2, "3": 48, "4": 22}}, "structure_before_relaxing_made_from_the_r2scan_host": {"lattice_angstrom": [[11.121, 0.202, -0.323], [0.203, 11.042, -0.149], [-0.323, -0.149, 10.817]], "positions_angstrom": {"Hf1": [4.98, 5.27, 3.17], "Hf2": [10.66, 5.91, 9.07], "Hf3": [10.78, 9.32, 4.62], "Hf4": [8.72, 0.39, 9.89], "Hf5": [2.32, 7.56, 9.04], "Hf6": [1.1, 0.61, 3.82], "Hf7": [5.89, 2.84, 9.09], "Hf8": [9.4, 3.11, 7.99], "Hf9": [2.0, 3.44, 8.98], "Hf10": [10.93, 4.09, 4.29], "Hf11": [3.6, 10.79, 1.56], "Hf12": [7.41, 6.51, 8.43], "Hf13": [3.95, 2.83, 0.96], "Hf14": [3.06, 3.45, 5.33], "Hf15": [5.07, 8.08, 0.46], "Hf16": [4.77, 7.04, 6.09], "Hf17": [9.9, 5.91, 1.85], "Hf18": [1.32, 6.04, 6.31], "Hf19": [1.15, 1.34, 0.29], "Hf20": [9.69, 2.65, 1.61], "Hf21": [2.74, 8.35, 3.7], "Hf22": [10.43, 8.99, 8.41], "Hf23": [6.66, 0.23, 1.15], "Hf24": [2.11, 5.66, 0.87], "Hf25": [8.87, 1.4, 5.24], "Hf26": [3.83, 10.67, 5.91], "Hf27": [0.79, 0.04, 7.75], "Hf28": [7.2, 9.42, 6.94], "Hf29": [5.41, 1.33, 4.02], "Hf30": [8.52, 8.48, 0.38], "Hf31": [6.93, 5.32, 0.62], "Hf32": [4.43, 10.72, 9.2], "Hf33": [6.43, 3.91, 5.71], "Hf34": [0.59, 8.79, 1.26], "Hf35": [8.18, 6.65, 5.09], "O36": [8.67, 4.35, 1.07], "O37": [10.14, 7.97, 1.64], "O38": [5.57, 1.1, 10.1], "O39": [9.6, 5.77, 3.84], "O40": [1.12, 7.64, 5.08], "O41": [0.56, 7.69, 10.29], "O42": [5.56, 6.47, 1.66], "O43": [5.19, 10.17, 0.38], "O44": [9.01, 8.42, 4.2], "O45": [1.25, 2.38, 4.8], "O46": [3.94, 3.25, 9.78], "O47": [5.96, 7.8, 7.59], "O48": [0.91, 9.47, 3.23], "O49": [6.46, 4.76, 9.46], "O50": [1.7, 5.43, 9.55], "O51": [2.92, 0.15, 7.9], "O52": [0.31, 6.98, 7.92], "O53": [10.58, -0.02, 9.11], "O54": [3.12, 10.57, 3.61], "O55": [3.07, 6.75, 7.3], "O56": [9.07, 7.45, 9.44], "O57": [3.5, 6.95, 0.02], "O58": [9.49, 2.67, 3.74], "O59": [3.82, 1.52, 5.39], "O60": [0.0, 3.83, 8.78], "O61": [4.81, 3.33, 3.99], "O62": [5.56, 10.47, 4.6], "O63": [1.73, 7.18, 2.15], "O64": [0.06, 5.55, 0.54], "O65": [4.97, 1.23, 2.02], "O66": [7.13, 9.21, 1.81], "O67": [4.55, 5.03, 5.66], "O68": [10.21, 1.58, 6.78], "O69": [8.44, 3.38, 6.28], "O70": [6.57, 8.01, 5.03], "O71": [6.51, 7.24, 10.26], "O72": [10.36, 2.31, -0.39], "O73": [5.53, 10.49, 7.42], "O74": [10.8, 5.14, 6.0], "O75": [7.87, 2.03, 8.84], "O76": [2.0, 3.34, 0.27], "O77": [7.16, 0.42, 3.14], "O78": [8.53, 7.67, 6.91], "O79": [7.39, 10.06, 10.35], "O80": [1.75, 4.89, 4.66], "O81": [3.7, 8.69, 5.56], "O82": [8.36, -1.0, 8.35], "O83": [6.99, 5.67, 6.59], "O84": [2.42, 1.56, 2.18], "O85": [3.38, 4.58, 2.01], "O86": [4.05, 6.82, 4.01], "O87": [1.18, 1.61, 9.02], "O88": [6.84, 5.29, 4.09], "O89": [5.77, 3.83, 1.31], "O90": [3.92, 8.78, 2.04], "O91": [2.39, 3.99, 7.09], "O92": [8.87, 5.04, 8.53], "O93": [8.27, 1.39, 0.86], "O94": [10.12, 9.84, -0.04], "O95": [8.08, 10.58, 5.48], "O96": [11.11, 1.24, 1.8], "O97": [1.44, 9.28, 8.47], "O98": [1.82, 10.35, 0.72], "O99": [5.49, 3.0, 7.24], "O100": [10.67, 9.74, 6.53], "O101": [1.69, 10.79, 5.66], "O102": [6.91, 2.06, 5.01], "O103": [10.45, 11.26, 4.11], "O104": [3.31, 0.96, -0.1], "O105": [8.13, 6.72, 1.45], "O106": [3.96, 8.71, 9.39], "O107": [11.02, 4.19, 2.27], "In108": [7.27, 9.58, 3.83]}}, "gap_in_hse06_ev": 5.72, "gap_in_r2scan_ev": 4.56, "levels": [{"charges": "0/−1", "above_valence_edge_in_hse06_ev": 0.76, "below_conduction_edge_in_hse06_ev": 4.96, "above_valence_edge_in_r2scan_ev": 0.14, "notes_on_hse06": ["Here the spin changes on the atoms beside the In, and hardly on the In itself."]}, {"charges": "−1/−2", "above_valence_edge_in_hse06_ev": 4.79, "below_conduction_edge_in_hse06_ev": 0.92, "above_valence_edge_in_r2scan_ev": 3.87}, {"charges": "−2/−3", "above_valence_edge_in_hse06_ev": 3.51, "below_conduction_edge_in_hse06_ev": 2.2, "above_valence_edge_in_r2scan_ev": 2.73}, {"charges": "−1/−3", "above_valence_edge_in_hse06_ev": 4.15, "below_conduction_edge_in_hse06_ev": 1.56, "above_valence_edge_in_r2scan_ev": 3.3}], "vertical_levels": [{"from_charge": "0", "to_charge": "−1", "above_valence_edge_in_hse06_ev": 2.26, "below_conduction_edge_in_hse06_ev": 3.45}, {"from_charge": "−2", "to_charge": "−1", "above_valence_edge_in_hse06_ev": 2.75, "below_conduction_edge_in_hse06_ev": 2.97}, {"from_charge": "−2", "to_charge": "−3", "above_valence_edge_in_hse06_ev": 5.17, "below_conduction_edge_in_hse06_ev": 0.55}, {"from_charge": "−3", "to_charge": "−2", "above_valence_edge_in_hse06_ev": 2.13, "below_conduction_edge_in_hse06_ev": 3.59}], "u_by_charge_in_hse06_ev": {"−2": -1.28}, "states_in_hse06": [{"charge": "0", "unpaired_electrons": 1, "carriers": "on or beside the defect", "lowest_of_the_charges_tried_at_fermi_levels": "below 0.76 eV", "formation_energy_in_r2scan_ev": 7.57, "bonds_of_the_added_In": "O at 1.98, O at 2.08, O at 2.13, O at 2.18, O at 2.37, O at 2.37 Å", "atoms_with_most_spin": [{"atom": "O44", "spin": 0.67, "from_the_added_atom_angstrom": 2.4, "bonds": "Hf at 2.07, Hf at 2.22, In at 2.37 Å"}, {"atom": "O95", "spin": 0.22, "from_the_added_atom_angstrom": 2.1, "bonds": "In at 2.13, Hf at 2.19, Hf at 2.20, Hf at 2.59 Å"}, {"atom": "O39", "spin": 0.11, "from_the_added_atom_angstrom": 4.3, "bonds": "Hf at 2.04, Hf at 2.09, Hf at 2.24 Å"}], "other_minima": [{"uncorrected_energy_over_this_in_hse06_ev": -0.33, "unpaired_electrons": 1, "carriers": "some trapped elsewhere in the film"}, {"uncorrected_energy_over_this_in_hse06_ev": 0.05, "unpaired_electrons": 1}], "unpaired_electrons_tried_in_either_method": [1], "starts": {"HSE06": 4, "r²SCAN": 12}, "largest_force_ev_per_angstrom": 0.017, "relaxed_positions_of_atoms_that_moved_over_0.15_angstrom": {"Hf4": [8.64, 0.62, 9.63], "Hf8": [9.36, 3.49, 7.47], "Hf10": [10.72, 3.87, 4.43], "Hf12": [7.28, 6.62, 8.43], "Hf22": [10.15, 9.02, 8.25], "Hf25": [8.75, 1.13, 4.74], "Hf27": [0.84, -0.12, 7.77], "Hf28": [7.0, 9.41, 6.69], "Hf30": [8.65, 8.55, 0.34], "Hf33": [6.25, 3.95, 5.67], "Hf35": [8.11, 6.36, 5.25], "O37": [10.21, 8.11, 1.68], "O38": [5.71, 1.12, 10.0], "O41": [0.77, 7.39, 10.48], "O44": [9.07, 8.08, 4.23], "O47": [5.86, 7.96, 7.61], "O51": [2.89, -0.03, 7.95], "O53": [10.24, 0.11, 8.55], "O54": [3.28, 10.54, 3.6], "O57": [3.62, 6.82, -0.09], "O58": [9.25, 2.61, 3.5], "O60": [-0.15, 3.73, 8.9], "O62": [5.74, 10.49, 4.87], "O66": [7.19, 9.28, 1.7], "O67": [4.34, 4.99, 5.5], "O68": [9.94, 2.17, 6.03], "O69": [8.28, 4.33, 5.92], "O72": [10.43, 2.08, -0.37], "O74": [10.77, 4.91, 6.19], "O75": [7.97, 2.29, 8.56], "O77": [7.28, 0.51, 3.18], "O79": [7.64, 10.18, 10.41], "O80": [1.56, 4.83, 4.74], "O82": [8.11, -1.01, 8.18], "O83": [6.44, 5.76, 6.71], "O91": [2.36, 3.77, 7.09], "O92": [8.81, 5.22, 8.4], "O93": [8.21, 1.61, 0.72], "O94": [10.37, 9.74, -0.39], "O95": [8.41, 10.13, 5.16], "O97": [1.23, 9.24, 8.69], "O100": [10.77, 9.66, 6.39], "O102": [6.95, 2.03, 5.28], "O103": [10.57, 11.18, 3.93], "O107": [10.95, 4.17, 2.41], "In108": [7.12, 9.3, 3.67]}}, {"charge": "−1", "unpaired_electrons": 0, "lowest_of_the_charges_tried_at_fermi_levels": "above 0.76 eV and below 4.15 eV", "formation_energy_in_r2scan_ev": 7.71, "correction_included_in_hse06_ev": 0.21, "bonds_of_the_added_In": "O at 2.01, O at 2.11, O at 2.15, O at 2.20, O at 2.24, O at 2.34 Å", "unpaired_electrons_tried_in_either_method": [0], "starts": {"HSE06": 1, "r²SCAN": 14}, "largest_force_ev_per_angstrom": 0.051, "relaxed_positions_of_atoms_that_moved_over_0.15_angstrom": {"Hf3": [10.72, 9.14, 4.47], "Hf4": [8.63, 0.6, 9.65], "Hf8": [9.36, 3.5, 7.47], "Hf10": [10.72, 3.86, 4.41], "Hf12": [7.28, 6.62, 8.43], "Hf22": [10.13, 8.99, 8.22], "Hf25": [8.75, 1.13, 4.81], "Hf27": [0.82, -0.14, 7.77], "Hf28": [7.0, 9.44, 6.74], "Hf33": [6.26, 3.99, 5.67], "Hf35": [8.15, 6.44, 5.19], "O38": [5.71, 1.09, 9.98], "O39": [9.64, 5.65, 3.94], "O41": [0.77, 7.37, 10.49], "O44": [9.04, 8.11, 4.21], "O47": [5.83, 7.95, 7.65], "O51": [2.88, -0.05, 7.95], "O53": [10.2, 0.1, 8.51], "O57": [3.62, 6.81, -0.09], "O58": [9.28, 2.59, 3.51], "O60": [-0.15, 3.72, 8.91], "O62": [5.64, 10.5, 4.77], "O67": [4.35, 5.01, 5.51], "O68": [9.98, 2.15, 6.06], "O69": [8.29, 4.35, 5.93], "O72": [10.42, 2.05, -0.36], "O74": [10.79, 4.88, 6.2], "O75": [7.97, 2.28, 8.56], "O77": [7.3, 0.52, 3.19], "O79": [7.65, 10.18, 10.46], "O80": [1.57, 4.81, 4.73], "O82": [8.08, -1.07, 8.28], "O83": [6.46, 5.79, 6.71], "O87": [1.17, 1.46, 9.05], "O91": [2.35, 3.81, 7.08], "O92": [8.81, 5.21, 8.42], "O93": [8.19, 1.62, 0.72], "O94": [10.37, 9.74, -0.39], "O95": [8.21, 10.39, 5.37], "O97": [1.21, 9.22, 8.68], "O100": [10.73, 9.61, 6.37], "O102": [6.95, 2.09, 5.25], "O103": [10.5, 11.1, 3.94], "In108": [7.27, 9.34, 3.75]}}, {"charge": "−2", "unpaired_electrons": 1, "carriers": "on or beside the defect", "formation_energy_in_r2scan_ev": 11.58, "correction_included_in_hse06_ev": 0.57, "bonds_of_the_added_In": "O at 2.09, O at 2.13, O at 2.32, O at 2.32, O at 2.42 Å", "atoms_with_most_spin": [{"atom": "In108", "spin": 0.46}, {"atom": "O66", "spin": 0.14, "from_the_added_atom_angstrom": 2.1, "bonds": "Hf at 2.01, Hf at 2.08, In at 2.09 Å"}], "unpaired_electrons_tried_in_either_method": [1], "starts": {"HSE06": 1, "r²SCAN": 20}, "largest_force_ev_per_angstrom": 0.061, "relaxed_positions_of_atoms_that_moved_over_0.15_angstrom": {"Hf3": [10.53, 9.26, 4.41], "Hf4": [8.66, 0.61, 9.59], "Hf8": [9.31, 3.51, 7.44], "Hf10": [10.73, 3.89, 4.4], "Hf11": [3.76, 10.78, 1.56], "Hf12": [7.26, 6.7, 8.41], "Hf18": [1.15, 6.11, 6.25], "Hf19": [1.27, 1.35, 0.4], "Hf20": [9.79, 2.77, 1.46], "Hf22": [10.13, 9.02, 8.15], "Hf23": [6.89, 0.38, 1.19], "Hf25": [8.72, 1.18, 4.7], "Hf27": [0.89, -0.15, 7.78], "Hf28": [7.01, 9.5, 6.58], "Hf29": [5.55, 1.32, 4.13], "Hf30": [8.68, 8.64, 0.29], "Hf32": [4.59, 10.68, 9.26], "Hf33": [6.24, 4.0, 5.7], "Hf34": [0.74, 8.79, 1.14], "Hf35": [8.15, 6.43, 5.17], "O36": [8.71, 4.5, 1.08], "O37": [10.28, 8.03, 1.52], "O39": [9.58, 5.58, 3.89], "O40": [0.98, 7.64, 4.98], "O41": [0.79, 7.35, 10.49], "O43": [5.44, 10.1, 0.46], "O44": [9.01, 8.0, 4.11], "O47": [5.85, 8.04, 7.61], "O50": [1.61, 5.32, 9.43], "O51": [2.95, -0.12, 8.02], "O53": [10.24, 0.14, 8.45], "O55": [2.9, 6.71, 7.22], "O57": [3.59, 6.71, -0.13], "O58": [9.31, 2.66, 3.44], "O60": [-0.18, 3.7, 8.85], "O62": [5.74, 10.55, 4.94], "O66": [8.14, 9.81, 1.83], "O67": [4.33, 5.03, 5.47], "O68": [9.95, 2.3, 5.95], "O69": [8.24, 4.4, 5.94], "O70": [6.51, 7.89, 5.14], "O71": [6.52, 7.4, 10.3], "O72": [10.48, 2.06, -0.39], "O73": [5.55, 10.67, 7.45], "O74": [10.75, 5.0, 6.16], "O75": [7.96, 2.3, 8.55], "O77": [7.3, 0.88, 3.18], "O79": [7.55, 10.23, 10.26], "O80": [1.58, 4.85, 4.77], "O82": [8.13, -0.99, 8.1], "O83": [6.38, 5.8, 6.77], "O84": [2.57, 1.54, 2.18], "O87": [1.22, 1.44, 9.06], "O88": [6.7, 5.39, 4.09], "O90": [3.7, 8.74, 1.85], "O91": [2.4, 3.63, 7.1], "O92": [8.77, 5.23, 8.4], "O93": [8.26, 1.67, 0.64], "O94": [10.38, 9.8, -0.44], "O95": [8.36, 10.28, 5.09], "O96": [11.23, 1.36, 1.85], "O97": [1.21, 9.21, 8.68], "O99": [5.38, 3.15, 7.3], "O100": [10.78, 9.62, 6.31], "O101": [1.79, 10.95, 5.7], "O102": [6.94, 2.08, 5.39], "O103": [10.58, 11.23, 3.96], "O104": [3.49, 0.93, -0.07], "O105": [8.19, 6.89, 1.44], "O106": [3.82, 8.74, 9.5], "In108": [7.09, 9.15, 3.51]}}, {"charge": "−3", "unpaired_electrons": 0, "carriers": "on or beside the defect", "lowest_of_the_charges_tried_at_fermi_levels": "above 4.15 eV", "formation_energy_in_r2scan_ev": 14.31, "correction_included_in_hse06_ev": 1.02, "bonds_of_the_added_In": "O at 2.14, O at 2.28, O at 2.37, Hf at 3.18 Å", "unpaired_electrons_tried_in_either_method": [0, 2], "starts": {"HSE06": 1, "r²SCAN": 33}, "largest_force_ev_per_angstrom": 0.034, "relaxed_positions_of_atoms_that_moved_over_0.15_angstrom": {"Hf1": [4.85, 5.3, 3.26], "Hf3": [10.49, 9.3, 4.5], "Hf4": [8.65, 0.6, 9.62], "Hf7": [5.87, 2.99, 9.24], "Hf8": [9.26, 3.5, 7.47], "Hf9": [1.87, 3.31, 8.95], "Hf10": [10.71, 3.9, 4.41], "Hf12": [7.25, 6.74, 8.43], "Hf15": [4.95, 8.0, 0.5], "Hf18": [1.16, 6.11, 6.27], "Hf20": [9.77, 2.76, 1.48], "Hf22": [10.12, 9.02, 8.22], "Hf23": [6.88, 0.3, 1.24], "Hf25": [8.71, 1.19, 4.72], "Hf27": [0.91, -0.2, 7.82], "Hf28": [7.1, 9.51, 6.5], "Hf29": [5.57, 1.33, 4.13], "Hf30": [8.69, 8.63, 0.4], "Hf32": [4.63, 10.63, 9.25], "Hf33": [6.23, 4.0, 5.76], "Hf34": [0.81, 8.75, 1.17], "Hf35": [8.16, 6.45, 5.17], "O37": [10.31, 8.02, 1.55], "O39": [9.51, 5.5, 3.84], "O41": [0.81, 7.28, 10.54], "O43": [5.39, 10.08, 0.44], "O44": [9.18, 7.92, 4.26], "O46": [3.84, 3.15, 9.68], "O47": [5.84, 8.05, 7.62], "O49": [6.48, 4.95, 9.46], "O50": [1.61, 5.29, 9.43], "O51": [2.97, -0.16, 8.04], "O53": [10.26, 0.11, 8.52], "O54": [3.23, 10.46, 3.59], "O55": [2.93, 6.7, 7.25], "O57": [3.6, 6.65, -0.1], "O58": [9.3, 2.68, 3.45], "O60": [-0.2, 3.7, 8.82], "O62": [5.77, 10.55, 4.91], "O63": [1.69, 6.93, 2.29], "O64": [-0.01, 5.38, 0.54], "O66": [7.95, 9.69, 1.93], "O67": [4.32, 5.04, 5.48], "O68": [9.95, 2.34, 5.96], "O69": [8.21, 4.39, 5.96], "O71": [6.49, 7.39, 10.36], "O72": [10.46, 2.08, -0.38], "O73": [5.57, 10.64, 7.41], "O74": [10.73, 5.07, 6.12], "O75": [7.97, 2.3, 8.6], "O77": [7.32, 0.91, 3.19], "O79": [7.58, 10.19, 10.32], "O80": [1.6, 4.87, 4.76], "O82": [8.13, -0.99, 8.15], "O83": [6.39, 5.83, 6.76], "O84": [2.57, 1.52, 2.18], "O87": [1.21, 1.42, 9.06], "O88": [6.67, 5.4, 4.09], "O89": [5.91, 3.69, 0.78], "O90": [3.36, 8.7, 1.71], "O91": [2.36, 3.65, 7.07], "O92": [8.78, 5.26, 8.37], "O93": [8.29, 1.58, 0.69], "O94": [10.4, 9.75, -0.38], "O95": [8.51, 10.34, 5.23], "O96": [11.23, 1.38, 1.87], "O97": [1.23, 9.18, 8.76], "O99": [5.45, 3.2, 7.39], "O100": [10.84, 9.61, 6.4], "O101": [1.8, 10.95, 5.73], "O102": [6.93, 2.08, 5.41], "O103": [10.59, 11.28, 3.97], "O104": [3.49, 0.9, -0.08], "O105": [8.21, 6.85, 1.47], "O106": [3.84, 8.67, 9.53], "In108": [6.26, 8.92, 3.25]}}]}